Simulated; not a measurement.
{"formula": "HfZrTiNi2Pd2As4", "space_group": "Pm", "property": "orbital make-up of the electronic states", "method": {"name": "r²SCAN, with Löwdin's projections of the states", "program": "our DFT code", "known_error": "In our tests on 61 crystals, our DFT code and VASP agreed within 0.05 eV on a centre and 1 point on a share nine times in ten, but another choice of orbitals often changes a share by 10 to 60% of itself, and typically moves a centre by 0.1 eV, or by 0.3 for an early metal's d and 0.7 for a metal's p."}, "notes": ["Our DFT code projects the states on free atoms' orbitals, made orthogonal by Löwdin's method, and our own script averages over energy, so counts and shares are approximate.", "A shell's centre is the mean energy of the middle 80% of its filled states, over all its element's atoms, and its marks are the means around their 10% and 90% points. Its count includes its share of the bonds, so a formally empty shell has one too.", "Energies are from the Fermi level, and states are counted down to −12 eV, or −17 for Hf 5d, Zr 4d, Ti 3d, As 4s and As 4p. A shell may have gaps between its marks, so its centre is a mean and needn't be a level. Weight in a distant band can pull a mark far out, and the centre too.", "Densities of states are of both spins, and are converged to about 5%, except beside narrow peaks and in dips. Those at the Fermi level are averaged over about 0.1 eV, so beside a steep edge they take in its tail.", "The rest of the states lies in shells that aren't named, such as most elements' outer s, or in no orbital, as between the atoms. Most metals' empty p shells aren't projected on, so their neighbours' counts and shares take in part of that weight.", "These states are calculated without spin–orbit coupling, which would split Hf 5d."], "structure": {"cell": {"a": 6.384, "b": 3.791, "c": 7.477, "beta": 91.56}, "sites": [["Hf", "1a", 0, 0, 0], ["Zr", "1b", 0.0717, 0.5, 0.3711], ["Ti", "1b", 0.571, 0.5, 0.5026], ["Ni", "1a", 0.3933, 0, 0.2447], ["Ni", "1b", 0.6798, 0.5, 0.1279], ["Pd", "1a", 0.8865, 0, 0.6267], ["Pd", "1b", 0.1733, 0.5, 0.7543], ["As", "1a", 0.3118, 0, 0.5569], ["As", "1a", 0.763, 0, 0.3021], ["As", "1b", 0.3076, 0.5, 0.0703], ["As", "1b", 0.7412, 0.5, 0.8186]], "relaxed_in": "r²SCAN", "starting_structure": "a calculated one from the Open Quantum Materials Database"}, "values": {"filled_shells": {"Hf 5d": {"electrons_per_atom": 3.0, "centre_eV": -3.16, "lower_mark_eV": null, "upper_mark_eV": -0.7}, "Zr 4d": {"electrons_per_atom": 3.2, "centre_eV": -2.99, "lower_mark_eV": -7.8, "upper_mark_eV": -0.7}, "Ti 3d": {"electrons_per_atom": 2.9, "centre_eV": -2.33, "lower_mark_eV": -6.3, "upper_mark_eV": -0.6}, "Ni 3d": {"electrons_per_atom": 8.9, "centre_eV": -2.26, "lower_mark_eV": -4.1, "upper_mark_eV": -1.0}, "Pd 4d": {"electrons_per_atom": 9.2, "centre_eV": -3.75, "lower_mark_eV": -5.6, "upper_mark_eV": -1.8}, "As 4s": {"electrons_per_atom": 1.6, "centre_eV": -12.13, "lower_mark_eV": -13.1, "upper_mark_eV": -7.8}, "As 4p": {"electrons_per_atom": 3.8, "centre_eV": -4.3, "lower_mark_eV": -6.5, "upper_mark_eV": -1.3}}, "states_at_the_fermi_level_per_eV_per_atom": 0.13, "mean_states_per_eV_per_atom_in_ranges_from_the_fermi_level": {"−1.5 to 0 eV": 0.61, "−0.3 to 0 eV": 0.16, "0 to 0.3 eV": 0.43, "0 to 1.5 eV": 0.59}, "shares_at_the_fermi_level_percent": {"Ti 3d": 23, "Ni 3d": 19, "As 4p": 18, "Zr 4d": 13, "Hf 5d": 12, "Pd 4d": 10, "As 4s": 1, "the rest": 4}, "states_at_the_fermi_level_per_eV_per_atom_of_its_element": {"Hf 5d": 0.17, "Zr 4d": 0.2, "Ti 3d": 0.34, "Ni 3d": 0.14, "Pd 4d": 0.07, "As 4s": 0.004, "As 4p": 0.065}}, "ground_state": {"method": "r²SCAN", "program": "our DFT code", "energy_above_hull_meV_per_atom": 20, "magnetic_order": "none"}, "notes_on_the_results": {"notes": ["Part of Hf 5d lies far down, among the s bands, which pull its lower mark down to −8.3 eV, so that isn't given as a value.", "Within 1.5 eV of the Fermi level the density of states, per eV and atom and averaged over about 0.1 eV, is highest (0.86) at the lower end of that range. Within 1.5 eV of the Fermi level it is lowest (0.12) at −0.05 eV."]}, "run_times": {"this_property": ["Our DFT code, r²SCAN single point with density of states (11 atoms, 270 k-points, 1,683-point k-mesh for the density of states): 99 s on 16 vCPUs (AMD EPYC)."]}}